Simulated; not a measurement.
{"formula": "In6Se7", "space_group": "P2_1/m", "property": "point defect", "of": {"defect": "Cl on Se's site", "site": ["Se", "2e", 0.8303, 0.25, 0.9674]}, "method": {"name": "HSE06 supercell at one k-point, with the atoms held where r²SCAN+rVV10 left them after a search in PBEsol, and corrected for its size", "program": "VASP 6.6.1, with our DFT code for the band gap and the permittivities, and pydefect 0.10.1 for the correction", "known_error": "Twenty donors' levels were 0.13 eV from measured ones on average, but the eight deeper than 0.1 eV were 0.3 off and the worst 1.2; those tests had no host whose gap r²SCAN closes."}, "notes": ["A shallow level's depth isn't the hybrid's own, since the model takes its mass and permittivity from the study in r²SCAN."], "caution": "Some of these results are doubtful; see the notes after them.", "structure": {"cell": {"a": 9.465, "b": 4.065, "c": 17.705, "beta": 100.79}, "sites": [["In", "2e", 0.0172, 0.25, 0.1048], ["In", "2e", 0.0679, 0.25, 0.6253], ["In", "2e", 0.328, 0.25, 0.967], ["In", "2e", 0.4709, 0.25, 0.7725], ["In", "2e", 0.6471, 0.25, 0.4529], ["In", "2e", 0.8187, 0.25, 0.6873], ["Se", "2e", 0.1218, 0.25, 0.8412], ["Se", "2e", 0.1637, 0.25, 0.4938], ["Se", "2e", 0.2429, 0.25, 0.2262], ["Se", "2e", 0.5307, 0.25, 0.0933], ["Se", "2e", 0.5559, 0.25, 0.5926], ["Se", "2e", 0.7539, 0.25, 0.3192], ["Se", "2e", 0.8303, 0.25, 0.9674]], "relaxed_in": "r²SCAN+rVV10", "starting_structure": "a calculated one from the Materials Project"}, "values": {"host_band_gap_eV": 0.31, "stable_charges": [1, 0], "further_charges_may_be_stable": true, "transition_levels": [{"charges": "+1/0", "above_valence_band_eV": 0.31, "below_conduction_band_eV": 0.0, "kind": "shallow donor"}]}, "ground_state": {"method": "r²SCAN+rVV10", "program": "our DFT code", "energy_above_hull_meV_per_atom": 16, "magnetic_order": "none"}, "notes_on_the_results": {"notes": ["Charges from +1 to −1 were calculated, in a supercell of 78 atoms whose images lie 9.5 Å apart. There, at one mean-value k-point, away from Γ, VASP relaxed ten defect structures with PBEsol, and then, with r²SCAN+rVV10, the best at each charge that the defect held. A relaxation stops, often at its first step in the second functional, once it is predicted to gain under 4 meV more in the first or 8 meV in the second, and that gain is counted. One that runs out of steps may have up to 50 meV left. The size correction (after Kumagai and Oba) uses a static permittivity of 24 to 55 by axis, from our DFT code's perturbation theory with r²SCAN. That functional gives this crystal a direct gap of only 0.06 eV, so the permittivity is a rough one, from a coarse k-mesh that avoids the points of high symmetry. Of three sites it is on the one that is lowest at a charge of +1, by 0.00 and 0.38 eV in PBEsol. Its other charges were started only there, and on another site its levels may differ. Of the seven sites that Se has, only three were calculated.", "VASP then ran HSE06 on two of the defect's structures and on the perfect cell, with the atoms held. Those are the states that were stable in r²SCAN or might become so, and the hybrid hasn't tested any other charge. The valence-band top is the perfect cell's highest level, moved by r²SCAN's step from its k-point to the true top, and the gap of 0.3 eV is HSE06's by our DFT code.", "As the Fermi level rises through the gap, the defect's charge goes from +1 to 0. (+1/0) is shallow: no deeper state of its electron was found, and a hydrogen-like model with a calculated band mass of 0.28 free-electron masses binds it by under 0.01 eV. No negative state was found to be stable in the gap.", "Counting from the valence-band top, the study from r²SCAN+rVV10's energies, in the same gap, has (+1/0) shallow, under 0.01 eV from the conduction-band bottom by a hydrogen-like model.", "At a charge of +1, it has 5 In at 2.88 to 3.06 Å, where Se had 5 In at 2.73 to 2.92 Å.", "At a charge of −1 the extra electrons spread widely from each of the search's usual starting structures that settled in PBEsol, whose conduction band lies too low. So four distorted starting structures were relaxed again at a k-point where that band lies 0.38 eV higher. None gave a settled structure with those electrons localised in the gap. A DX centre isn't ruled out.", "With so narrow a gap in r²SCAN the bands are far from parabolic, so the band mass is rough, and so is a shallow level's depth. Only the nearest neighbours are listed, so longer bonds may be left out.", "In r²SCAN+rVV10 the crystal's bands meet or nearly do, so its step to the valence-band top is rough.", "The remaining notes are on the crystal's structure and ground state.", "The ground state's bands, in r²SCAN+rVV10, touch or overlap only slightly, and that functional can close a real gap."]}, "run_times": {"this_property": ["Our DFT code, r²SCAN single point (26 atoms, 16 k-points): 12 s on 4 vCPUs (AMD EPYC 9R05).", "Our DFT code, r²SCAN single point (26 atoms, 60 k-points): 17 s on 16 vCPUs (AMD EPYC).", "Our DFT code, r²SCAN single point with band energies, 4 runs (26 atoms): from 14 s (36 k-points, bands at 22 k-points) to 46 s (36 k-points, bands at 113 k-points) on 16 vCPUs (AMD EPYC), summing to 98 s.", "Our DFT code, HSE06 single point with band energies, 2 runs (26 atoms, 18 k-points): 5.1 min (bands at 5 k-points) and 6.7 min (bands at 2 k-points) on 32 vCPUs (AMD EPYC).", "Our DFT code, r²SCAN DFPT permittivity and Born charges with their ground state (26 atoms, 18 k-points): 13 min on 16 vCPUs (AMD EPYC).", "Our DFT code, r²SCAN DFPT Γ-point phonons with their ground state (26 atoms, 18 k-points): 97 min on 16 vCPUs (AMD EPYC).", "pydefect, finite-size charge corrections, 10 runs: 2 to 3 s each on 4 vCPUs (AMD EPYC), summing to 28 s.", "Its runs, timed or not, include those on the perfect crystal, and the semilocal search for the defect's structures."]}}